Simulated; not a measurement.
{"film": "amorphous InGaZnO₄", "defect": "one added O", "series": "Added O atoms in amorphous InGaZnO₄, from site to site", "method": "Plane-wave PAW DFT in our DFT code, at the one k-point (¼, ¼, ¼) and at the film's own fixed lattice. r²SCAN found the structures, with the middle of a smooth cutoff at 330 eV in the searches and then at 540 eV. HSE06, DD-PBE0 and HISS are single points at those structures, at 510 eV. DD-PBE0 has 1/ε∞ = 0.276 of exact exchange, by the film's calculated ε∞, and HISS is a double range-separated hybrid. An even number of electrons was relaxed without spin, and then tested for a lower magnetic state in r²SCAN, but in the hybrids only at a peroxide's saddles with a narrow gap. \"HSE06, relaxed\" is no single point, but has each structure converged again in HSE06. At each charge DFT relaxed starting structures about the site. Where a first round of those gave a form of the wanted sort, with an even number of electrons, a learned potential proposed more. The lowest form of that sort was taken, which needn't be the lowest in the cell. Where hops were searched, it then settled, step by step, into any lower minimum that it reaches with its charge kept, either over less than 0.2 eV or, if that minimum is no hop away, by a way no higher than its lowest hop. The film wasn't annealed about it. At −2 the added O is an oxide ion like the rest, and is taken to be the one that is left over when all O are matched to the perfect film's sites by the least movement. At 0 two O are bonded, as a peroxide. The first starts lay within about 3.5 Å of the chosen O, and were followed wherever they relaxed to. The charge −1, which has one hole within 4.2 Å of the added O, was searched from their forms. A single hole counts as trapped if two atoms have at least 0.45 of its spin in r²SCAN, by Hirshfeld's moments. r²SCAN tends to spread a hole, and to distort the film too little about it. It may find none where a hybrid would, and the hybrids' single points may bind one too weakly. That, or a missed form, would make the correlation energy U too low. So a hole was also relaxed in HSE06 directly, with the metals pushed back from one O near the defect, and the spin set there. It began from r²SCAN's lowest minimum, or from the form with no hole, and r²SCAN's starts may include its result. In \"HSE06, relaxed\", levels and comparisons between sites take the lower of the two forms, unless that hole went over 4.2 Å away. Where it's over 0.1 eV the lower, those comparisons leave out the other methods' values that involve this charge, as a film's means always do. They leave out those values in every method where HSE06's hole didn't stay at the defect, and r²SCAN's lies over 0.2 eV above one that spread or went elsewhere. A formation energy has the Fermi level at the same method's conduction edge, counts O from ½O₂ at rest, and has Kumagai and Oba's correction for a charge's images. A level (q/q′) is the Fermi level at which those charges' lowest forms tie. Unless they say otherwise, levels are counted from the same method's conduction edge in the perfect cell, with its atoms at rest, so a positive one is in the band. The valence edge is that cell's highest filled level, and a level under it means that the holes would rather be in the band. Two charges' forms may lie at different places, and what is calculated from both then includes the energy of that move. The edges are from a 2×2×2 mesh through Γ. Electrons that spread over more than a quarter of the atoms are the band's, and give no value. Atoms' charges and spins, lengths and harmonic wavenumbers are r²SCAN's, the last with all but the defect's own atoms held. A free energy adds the ideal gases, those atoms' modes and an O₂'s spin states, less the chosen O's three modes for each O of the film that those atoms include or replace, and no other change in the film's vibrations or edges. To see whether the glass itself had relaxed, each of r²SCAN's forms was undone and relaxed, which can miss a gain. A form one hop away wasn't, and may include one. It's the end of a hop that was recorded, and others may end lower. In, Ga and Zn count as bonded to O, F or N within 2.65, 2.35 and 2.5 Å, and to Cl within 0.35 more. Two anions are bonded within 2.1 Å, or 2.3 with Cl. A metal's count of O leaves out an added O₂. Its bond to O is broken or made if it passes that length by 0.15 Å on both sides. Coordinates are in Å from the middle of the defect's anions, or from the O that has most of a lone hole, as are a form's distances to the chosen site and to other forms. The film's change leaves out any atom that is added or taken out, with its bonds.", "film's_making": "The film is modelled by 8 cubic, periodic and stoichiometric cells of 168 atoms, with no surface and no hydrogen of their own. A learned potential cooled each from a melt, at 10 K/ps from 1,900 to 700 K, at no pressure. r²SCAN relaxed the cells to zero pressure, though a cube keeps a shear stress of about 1 GPa, and aged them: it put a vacancy (neutral, and +2) or a proton at each O, or a hydride beside each metal atom, relaxed, undid that and relaxed again, and kept any form that was over 0.04 eV lower with no O–O or metal–metal bond. A wider search can still find lower ones. A sputtered or ALD film isn't made so, and its structure may differ.", "known_errors": "At 30 sites of ten such defects in three compositions, r²SCAN's search was repeated with up to twice the starts and other random shakes. Of their 55 forms, 51 kept their energy within 0.05 eV. The other four differed by 0.3 to 0.5 eV (20 to 35% of r²SCAN's mean gap), two each way, so a search can miss a lower form. In cells four times as large, relaxed again in r²SCAN at the lower cutoff and with no new search, 55 formation energies moved by 0.13 eV, and 39 levels by 0.12 (root mean squares; both about 9% of that gap). Those of charged added O, of two holes and of two trapped electrons moved by up to 0.5. At the same structures, 16 r²SCAN levels differed in VASP by 0.04 eV, and 47 formation energies by 0.08 (root mean squares; 3 and 6% of that gap). From each method's conduction edge, 27 two-electron levels of added O, and of N, F or Cl in an O's place, lay on average 0.60 eV higher in r²SCAN than in the RPA with G₀W₀'s edge, and 0.42 higher in HSE06 (20 and 14% of G₀W₀'s gap). DD-PBE0's and HISS's differed from the RPA's by 2 and 4% of it (root mean squares).", "lab_check": "No energy or level of this defect in an amorphous film was compared with a measurement, so those and their trends with composition are unchecked. We found no sound measured energy of a peroxide of In, Ga or Zn. In crystals, the enthalpies of making Li₂O₂, SrO₂ and BaO₂ from their metals' oxides and O₂ were compared with measured ones, at 298 K and with r²SCAN's harmonic modes. HSE06's were too high by 0.29 eV for each added O (a root mean square; 49% of their size), which misses our bar of 0.2 eV, DD-PBE0's by 49%, HISS's by 41% and r²SCAN's by 27%. HSE06's changes between metals were off by 17% of the measured changes, within our bar of 50%. HSE06's gap of amorphous InGaZnO₄ is 21% under measured ones, and DD-PBE0's and HISS's are 8 to 9% over.", "cell": {"atoms": "In24 Ga24 Zn24 O96", "side_Å": 12.85, "film's_density_g/cm³": 5.84}, "site": "cell 7, site 140, an O that was chosen at random, apart from its cell's others, though its defect then led to a lower form of the cell", "cell's_gap_eV": {"r²SCAN": 1.37, "HSE06": 2.49, "DD-PBE0": 3.44, "HISS": 3.42, "HSE06, relaxed": 2.54}, "calculated_static_permittivity_in_the_correction": 13.1, "charges": [{"charge": "0", "starting_structures": "48", "it_is": "a peroxide ion", "bonds": ["O–O at 1.503 Å"], "its_anions": [{"atom": "O", "its_metals_(and_how_many_O_each_has)": "Ga at 1.92 Å (4 O), In at 2.22 Å (6 O)", "Bader_charge_e": -0.76}, {"atom": "O", "its_metals_(and_how_many_O_each_has)": "Zn at 2.00 Å (5 O), Ga at 2.16 Å (5 O)", "Bader_charge_e": -0.68}], "from_the_chosen_site_Å": 3.69, "film's_change": {"furthest_move": "O by 0.41 Å"}, "its_own_atoms'_wavenumbers_cm⁻¹": [855, 535, 422, 303, 244, 198], "highest_filled_Kohn–Sham_level,_where_it's_over_the_valence_edge_and_lies_at_the_defect,_from_the_conduction_edge_eV": {"r²SCAN": -1.21, "HSE06, relaxed": -2.29}, "to_add_for_a_free_energy_eV": {"against": "0.2 bar of O₂"}}, {"charge": "−1", "starting_structures": "10, of which 4 spread the hole over many atoms and 5 trapped their charge on other atoms", "its_anions": [{"atom": "O", "its_metals_(and_how_many_O_each_has)": "Ga at 2.01 Å (5 O), Zn at 2.06 Å (6 O), Ga at 2.16 Å (5 O)", "Bader_charge_e": -0.96, "spin": 0.58}], "atoms_with_at_least_0.1_of_the_hole's_spin": [{"atom": "O", "its_metals_(and_how_many_O_each_has)": "Ga at 2.01 Å (5 O), Zn at 2.06 Å (6 O), Ga at 2.16 Å (5 O)", "Bader_charge_e": -0.96, "spin": 0.58, "is_the_defect's_own_atom": true}, {"atom": "O", "its_metals_(and_how_many_O_each_has)": "Ga at 1.90 Å (5 O), In at 2.07 Å (6 O), Zn at 2.17 Å (6 O)", "Bader_charge_e": -1.13, "spin": 0.31, "from_the_first_Å": 2.24, "is_the_defect's_own_atom": false}], "from_the_chosen_site_Å": 4.68, "film's_change": {"furthest_move": "O by 0.57 Å", "move_over_0.5_Å": "1 O"}, "of_which_the_images'_correction_in_r²SCAN_eV": 0.11, "the_hole_as_it_relaxed_in_HSE06_directly,_with_that_method's_lengths_and_spins": {"its_anions": [{"atom": "O", "spin": 0.19}], "atoms_with_at_least_0.1_of_the_hole's_spin": [{"atom": "O", "spin": 0.19, "is_the_defect's_own_atom": true}, {"atom": "O", "its_metals_(and_how_many_O_each_has)": "Zn at 1.93 Å (5 O), Ga at 1.98 Å (5 O), In at 2.23 Å (6 O), In at 2.23 Å (6 O)", "spin": 0.18, "from_the_first_Å": 2.85, "is_the_defect's_own_atom": false}, {"atom": "O", "its_metals_(and_how_many_O_each_has)": "Zn at 2.01 Å (5 O), Ga at 2.05 Å (5 O), In at 2.18 Å (6 O), In at 2.24 Å (6 O)", "spin": 0.17, "from_the_first_Å": 2.5, "is_the_defect's_own_atom": false}, {"atom": "O", "its_metals_(and_how_many_O_each_has)": "Zn at 1.97 Å (5 O), Ga at 2.18 Å (6 O), In at 2.20 Å (6 O), In at 2.28 Å (6 O), Zn at 2.48 Å (6 O)", "spin": 0.15, "from_the_first_Å": 3.83, "is_the_defect's_own_atom": false}], "from_the_chosen_site_Å": 6.22, "from_the_other_charges'_forms_Å": {"0": 8.4, "−2": 0.1}, "film's_change": {"furthest_move": "O by 0.99 Å", "move_over_0.5_Å": "2 O", "bonds_broken": "1 Ga–O and 1 Zn–O", "bonds_made": "1 Ga–O and 1 Zn–O"}, "notes": ["Here, in relaxed HSE06, its charge or spin has spread or gone to other atoms, so there is no value."]}}, {"charge": "−2", "starting_structures": "39", "it_is": "an oxide ion", "its_anions": [{"atom": "O", "its_metals_(and_how_many_O_each_has)": "Ga at 1.92 Å (5 O), Zn at 1.94 Å (5 O), Ga at 2.01 Å (5 O), In at 2.15 Å (6 O)", "Bader_charge_e": -1.31}], "from_the_chosen_site_Å": 6.18, "film's_change": {"furthest_move": "O by 1.03 Å", "move_over_0.5_Å": "2 O", "bonds_broken": "1 Ga–O and 2 Zn–O", "bonds_made": "1 Ga–O and 1 Zn–O"}, "atoms_within_3.5_Å_xyz": "O 0.00 0.00 0.00; Ga -1.48 1.14 -0.41; Zn -0.23 -1.54 1.16; Ga 0.77 1.37 1.24; In 1.32 0.55 -1.60; O -1.08 1.73 1.56; O 1.06 2.33 -0.33; O 1.21 -0.32 2.27; O -0.83 0.95 -2.31; O -1.36 -2.61 -0.08; O -2.90 -0.12 -0.72; O 2.98 0.04 -0.39; O -2.02 -1.08 2.06; O 1.48 -1.38 -2.56", "its_own_atoms'_wavenumbers_cm⁻¹": [610, 490, 438], "of_which_the_images'_correction_in_r²SCAN_eV": 0.44, "to_add_for_a_free_energy_eV": {"against": "0.2 bar of O₂", "100 °C": 0.41}}], "between_the_charges'_forms_in_r²SCAN_Å": {"0 and −1": 1.3, "0 and −2": 8.3, "−1 and −2": 8.7}, "stablest_of_these_charges_at_the_conduction_edge,_before_any_hop": {"r²SCAN": "−2", "HSE06": "−2", "DD-PBE0": "−2", "HISS": "−2", "HSE06, relaxed": "−2"}, "those_methods_agree_on_it": true, "notes": ["Adding this defect and undoing it lowered the cell by 0.77 eV in r²SCAN, so the search began again from the lower cell, in which the chosen O may have moved, and all values are counted from that.", "At charge −2, this is the form into which it settled while its hops were searched, 0.26 eV under the first search's lowest in r²SCAN."], "note_on_the_runs": "A run of rough relaxations has up to four, with the time of all and the steps of the longest.", "run_times": ["rough r²SCAN relaxations of a search, in our DFT code, 107 runs (168 to 169 atoms): 66 to 1,776 s each on 4 vCPUs (AMD EPYC, AMD EPYC 9755, Intel Xeon).", "relaxations with a learned potential, and not DFT, 6 runs (169 atoms): 3 to 11 s each on one shared H100.", "r²SCAN relaxation and single point, in our DFT code, 8 runs (168 to 169 atoms): 248 to 844 s each on 8 vCPUs (AMD EPYC, AMD EPYC 9755, Intel Xeon).", "single points in HSE06, DD-PBE0, HISS, with the search for lower states, in our DFT code, 7 runs (168 to 169 atoms): 38 to 108 s each on one H100.", "HSE06 relaxation and single point, in our DFT code, 9 runs (168 to 169 atoms): 21 to 72 s each on one H100.", "r²SCAN force constants by finite differences, in our DFT code, 6 runs (168 to 169 atoms): 146 to 1,208 s each on 8 vCPUs (AMD EPYC, Intel Xeon).", "the molecule O₂ in each method, in our DFT code (2 atoms): 231 s on 8 vCPUs (AMD EPYC).", "rough r²SCAN relaxations of a search, in our DFT code (168 atoms): 43 s on 8 vCPUs (AMD EPYC).", "single points in r²SCAN, HSE06, DD-PBE0, HISS, with the search for lower states, in our DFT code (168 atoms): 127 s on one H100.", "single points in HSE06, with the search for lower states, in our DFT code (168 atoms): 37 s on one H100.", "r²SCAN relaxation and single point, in our DFT code (168 atoms): 13 s on one H200."]}